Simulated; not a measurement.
{"formula": "Sc3ZrCo8", "space_group": "R3m", "property": "magnetocrystalline anisotropy and orbital moments", "method": {"name": "r²SCAN with spin–orbit coupling, in the projected form, by second variation, summed by tetrahedra, without the spins' canting", "program": "dft", "known_error": "On 20 ferromagnetic metals in our tests, given their measured structures and orders, it had the measured easy direction for 16 and the anisotropy constant within a factor of two for 10, but another order can reverse its sign. r²SCAN has no unique form for spins that can tilt. On 60 random magnets with small cells, in the DFT code but with smearing, older PAW data and coarser k-meshes, the spin–orbit part in its multicollinear form, which we trust less, differed from the projected form's by a median of 21%, and had the other sign for 6."}, "notes": ["The anisotropy is for 0 K, and includes the dipolar energy. We haven't tested the orbital moments against measurements.", "An element's sites are numbered as they come in the structure.", "The remaining notes are on the crystal's structure and ground state.", "r²SCAN puts the magnetic metals Cr, Fe and Co too low in energy beside many of their compounds, so one that has been made can seem unstable, most of all where that element is among its competing phases.", "r²SCAN can give a metal moments that are too large, or that the real one lacks, and can choose the wrong order."], "caution": "Some of these results are doubtful; see the notes after them.", "values": {"anisotropy_constant_MJ_per_m3": -0.0093, "anisotropy_energy_meV_per_magnetic_atom": -0.0012, "easy_plane_at_right_angles_to": "c", "direction_is_clear_of_the_k_point_error": false, "spin_magnetisation_T": 0.57, "orbital_moments_μB": {"spins along c": {"Sc1": -0.015, "Sc2": -0.013, "Sc3": -0.013, "Zr": -0.02, "Co1": 0.083, "Co2": 0.078, "Co3": 0.068, "Co4": 0.071}, "spins along a": {"Sc1": -0.015, "Sc2": -0.012, "Sc3": -0.014, "Zr": -0.021, "Co1": 0.067, "Co2": 0.069, "Co3": 0.074, "Co4": 0.073}}}, "structure": {"cell": {"a": 4.88, "c": 23.907}, "sites": [["Sc", "3a", 0, 0, 0], ["Sc", "3a", 0, 0, 0.1242], ["Sc", "3a", 0, 0, 0.4977], ["Zr", "3a", 0, 0, 0.6233], ["Co", "3a", 0, 0, 0.3115], ["Co", "3a", 0, 0, 0.8112], ["Co", "9b", 0.1665, 0.8335, 0.8948], ["Co", "9b", 0.1667, 0.8333, 0.3945]], "relaxed_in": "r²SCAN", "starting_structure": "a calculated one from the Alexandria database"}, "ground_state": {"method": "r²SCAN", "program": "dft", "energy_above_hull_meV_per_atom": 7, "magnetic_order": "ferromagnetic"}, "notes_on_the_results": {"notes": ["Spin–orbit coupling is added to the collinear state by second variation. In r²SCAN the spin moments within atomic spheres are Sc1 −0.40, Sc2 −0.41, Sc3 −0.39, Zr −0.44, Co1 1.43, Co2 1.49, Co3 1.44, Co4 1.47 μB. The magnetic atoms are taken to be those of Co1, Co2, Co3 and Co4.", "The spins come out lying in the plane at right angles to c. Along c they cost 0.0012 meV per magnetic atom more, so K = −0.0093 MJ/m³, to within about 0.0273 from the k-points and how they are summed. K is too near its error, so which direction is easier isn't settled.", "In meV per magnetic atom, the energy along a less that along c is made of +0.0015 from spin–orbit coupling in second variation with smearing, −0.0026 from removing the smearing and −0.0001 from the dipolar fields between the atoms (without a sample's shape). Half the change in each element's spin–orbit energy is Sc −0.0001, Zr +0.0024, Co −0.0009. That splits what two elements cause together equally between them, and would add up to the first part if second order were exact. The shares leave out what removing the smearing adds, so they are at best a rough guide to which element causes the anisotropy.", "Orbital moments are means over a site's atoms, projected on orthogonalised (Löwdin) atomic orbitals, in second variation, and positive where parallel to the atom's spin.", "The anisotropy field 2|K|/M would be 0.041 T, but no field, magnetic hardness or energy product is given as a value, since K's sign isn't settled.", "The dipolar part is summed over the spin density of the run without spin–orbit coupling. It leaves out each atom's field on itself, taking an atom to be all the points that lie nearest to it.", "In its projected form, r²SCAN sees the spin density only along the direction that is being tested, so a tilt of the spins away from that direction has no exchange field. Symmetry lets the spins cant when they lie along some of these directions. The projected form leaves out the energy of that canting, which can exceed the whole anisotropy, and reverse its sign.", "The finest k-mesh has 2,048 points. The directions' energies are summed on it by tetrahedra, which have no smearing but converge more slowly with the k-mesh. The density, the spin and orbital moments and the elements' shares have a Gaussian smearing of 0.1 eV. The PAW data and the cutoff, of 561 eV, are the defaults of the DFT code."]}, "run_times": {"this_property": ["r²SCAN single point (12 atoms, 256 k-points, spin-polarised): 50 s on 4 vCPUs (Intel Xeon).", "NumPy and SciPy, dipolar sum over the spin density: 6 s on 4 vCPUs (Intel Xeon).", "r²SCAN single point with force-theorem magnetic anisotropy, continued from the converged state (12 atoms, 256 k-points, 2,048-point k-mesh for the non-self-consistent bands, spin-polarised): 6.9 min on 4 vCPUs (Intel Xeon).", "Together these used 31 vCPU-minutes."]}}